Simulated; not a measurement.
{"material": "amorphous Si₇₈Al₁₄B₈ oxynitride with 14% N", "nominal_atomic_percent": {"Al": 5.06, "B": 2.89, "N": 8.94, "O": 54.91, "Si": 28.2}, "how_its_cells_were_made": "The learned potential PET-MAD-S 1.6 cooled 6 melts of about 101 atoms (starting temperature 4100 to 4500 K) at 110 to 120 K/ps, with its pressure corrected to DFT's, to 45% of their starting temperature, and then to 300 K in a few ps. VASP, in r²SCAN+rVV10 without spin, then relaxed each glass's atoms and volume at 0 K. Springs kept the hot anions from pairing. So fast a quench leaves more disorder than a real glass has, and the composition may really crystallise or unmix.", "cell": "Number 1 of 6. One cell's values scatter about the glass's.", "atoms_in_the_cell": {"Al": 6, "B": 3, "N": 9, "O": 56, "Si": 28}, "structure": {"method": "A learned potential's quench, last relaxed in r²SCAN+rVV10 by our DFT code.", "cubic_cell_side_angstrom": 10.987, "positions_angstrom": {"Al": [[10.44, 1.19, 10.4], [10.09, 0.57, 2.08], [4.08, 9.29, 9.11], [5.7, 4.81, 9.33], [0.43, 4.09, 0.39], [1.1, 9.7, 0.88]], "B": [[8.13, 4.91, 4.56], [9.19, 6.01, 0.72], [4.05, 9.64, 0.92]], "N": [[1.23, 4.64, 4.76], [2.74, 9.02, 0.79], [0.26, 1.31, 3.25], [4.09, 3.34, 4.89], [9.78, 7.29, 0.67], [2.66, 10.52, 8.91], [4.9, 9.78, 10.75], [0.28, 4.05, 2.24], [2.59, 2.71, 3.17]], "O": [[10.3, 7.01, 9.02], [0.49, 0.9, 8.71], [7.95, 6.24, 4.8], [2.66, 5.26, 6.94], [0.11, 9.03, 2.14], [4.65, 5.89, 8.6], [5.8, 3.25, 8.76], [8.35, 6.7, 7.31], [7.08, 3.2, 1.44], [4.88, 0.91, 8.23], [4.38, 10.07, 2.2], [9.23, 4.62, 8.37], [7.17, 9.9, 9.33], [1.86, 4.39, 10.43], [10.94, 5.91, 6.77], [1.54, 2.42, 0.84], [5.68, 5.33, 2.13], [8.26, 5.61, 1.61], [4.16, 7.25, 6.24], [10.69, 6.55, 3.2], [7.46, 1.24, 8.07], [4.96, 9.27, 7.63], [4.51, 9.44, 4.94], [7.04, 4.05, 4.59], [7.33, 9.41, 0.98], [0.35, 9.45, 7.47], [6.78, 0.85, 0.18], [9.28, 1.71, 0.92], [2.58, 1.86, 7.49], [0.71, 3.6, 7.47], [3.17, 7.82, 9.39], [2.37, 0.73, 4.88], [6.57, 9.8, 3.53], [3.32, 2.05, 10.0], [9.41, 4.46, 4.28], [9.27, 0.22, 9.66], [3.24, 5.37, 3.02], [10.64, 2.95, 10.06], [5.39, 5.03, 6.37], [8.65, 8.24, 2.93], [8.93, 10.33, 7.18], [9.78, 4.98, 10.89], [9.41, 8.33, 5.7], [3.77, 6.48, 0.67], [3.98, 3.85, 0.84], [0.24, 0.22, 0.68], [8.06, 2.95, 10.09], [6.64, 5.23, 10.67], [10.9, 10.31, 5.07], [0.42, 9.21, 10.07], [0.26, 1.55, 6.11], [1.26, 6.94, 10.95], [6.68, 8.24, 5.94], [6.06, 2.4, 6.3], [4.8, 0.87, 3.94], [8.74, 10.83, 2.75]], "Si": [[6.53, 10.22, 10.81], [6.05, 1.96, 7.85], [3.35, 1.07, 8.69], [4.12, 5.28, 1.67], [9.74, 6.08, 7.83], [7.8, 9.58, 2.53], [4.17, 5.88, 7.07], [8.2, 10.88, 8.53], [0.72, 0.71, 4.77], [5.04, 10.26, 3.65], [10.84, 4.97, 3.63], [3.51, 1.78, 4.28], [2.8, 7.54, 10.91], [1.17, 4.85, 6.48], [10.13, 9.63, 6.34], [5.09, 8.59, 6.21], [10.9, 7.6, 10.37], [2.8, 4.18, 4.04], [8.05, 7.43, 5.88], [0.98, 2.02, 7.45], [7.75, 2.09, 0.47], [2.77, 3.18, 10.97], [9.31, 3.85, 9.75], [10.08, 7.8, 2.34], [1.03, 10.2, 8.72], [1.1, 2.56, 2.48], [6.89, 4.81, 1.22], [5.67, 3.73, 5.47]]}}, "density": {"method": "The volume that VASP's r²SCAN+rVV10 gave after the learned potential's quench.", "known_error": "It was 4% from the measured density (root mean square) in 45 oxide glasses and dense films.", "g_per_cm3": 2.51}, "thermal_conductivity": {"method": "Calculated by the harmonic theory of Allen and Feldman, in r²SCAN+rVV10 without spin, by our plane-wave PAW DFT code. That relaxed the cell's atoms again at its volume, to 0.003 eV/Å, and found its force constants by perturbation theory, at 500 eV and Γ. They were interpolated to 4×4×4 wavevectors, with the long-ranged forces of the Born charges. A mode's diffusivity sums its couplings to the others by the heat flux, and we gave that sum's delta function a Gaussian's standard deviation of 1.6 meV, which is four spacings of the lower half of the modes. The modes have Bose–Einstein statistics, and the structure is frozen at every temperature. Anharmonicity, the long free paths of sound waves, any electrons' heat and a film's interfaces are left out.", "known_error": "It usually reads low, and it failed its check on films. For about 55 bulk oxide glasses at room temperature, it gave a median 0.8 of the measured value, and 0.65 to 1.1 for eight in ten. About a quarter of those were measured as diffusivities, which we multiplied by our own heat capacities. For 19 oxide and nitride films the median was 0.8 too, but that range was 0.5 to 1.6, and it predicted the changes between one laboratory's films no better than assuming none. In–Zn and In–Ga–Zn oxides read 0.45 to 0.75, and no oxide of Hf or Zr could be checked. Other temperatures are nearly unchecked, and the cold values can be much lower still, as Si₃N₄'s was at 100 K.", "at_300_k_w_per_m_k": 0.981, "along_x_y_and_z_at_300_k_w_per_m_k": [1.05, 0.999, 0.894], "by_temperature_w_per_m_k": {"100 K": 0.434, "150 K": 0.638, "200 K": 0.787, "250 K": 0.897, "300 K": 0.981, "400 K": 1.1, "500 K": 1.17, "600 K": 1.21}}, "dielectric_response": {"method": "Perturbation theory in r²SCAN+rVV10 by our DFT code, on a shifted 2×2×2 mesh, with the ions' part from the harmonic modes at Γ. One soft mode can dominate that part in a cell.", "known_error": "These weren't themselves checked against measurements. In 356 oxide cells both constants were a median 2% above those of a method in VASP, whose static constant erred by about 25% against measured oxides. That one was 1.6 to 1.8 times too high for five of nine films with much La or Zr, and only 0.4 to 0.6 of the four highest measured constants, those of Nb₂O₅, SrTa₂O₆, LaLuO₃ and a bismuth borate.", "electronic_dielectric_constant": 2.51, "static_dielectric_constant": 5.04, "mean_born_charges_e": {"Al": 2.65, "B": 2.23, "N": -1.99, "O": -1.71, "Si": 3.25}}, "run_times": ["r²SCAN+rVV10 relaxation, perturbation theory with a field and Allen–Feldman sums in our DFT code (102 atoms): 288 s on 16 vCPUs (AMD EPYC)."]}